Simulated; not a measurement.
{"formula": "NiCu2Sn4", "space_group": "C2/m", "property": "Mössbauer parameters", "of": {"nucleus": "119Sn"}, "method": {"name": "r²SCAN", "program": "dft", "known_error": "In our tests its isomer shifts missed 27 measured ones by 0.12 mm/s on average, and its splittings were typically a quarter off, and too large for tin(II)."}, "notes": ["The parameters are for atoms at rest. Velocities are for the γ ray of 23.87 keV. The splitting has the sign of eQVzz, for the excited level's tabulated quadrupole moment Q of −132 mb (Stone, IAEA, INDC(NDS)-0833, 2021). A site's number counts its element's sites in the structure's order.", "The isomer shift is against CaSnO₃ or SnO₂, from the density at the nucleus by a straight line that is fitted to the measured shifts of 27 sites. How well it ranks similar crystals hasn't been tested.", "Spin–orbit coupling is left out, which can move the gradients at and beside Sn. In our tests it moved some heavy elements' by next to nothing, and Bi's in Bi₂Se₃ by over half.", "Where the asymmetry is near 1, the signs and Vzz's axis say little.", "The remaining notes are on the crystal's structure and ground state.", "r²SCAN puts grey tin, the reference for Sn, about 0.1 eV per atom too far below white tin, the metal (against the real difference in Mehl et al., arXiv:2010.07168). So a metal's formation energy can be about 0.1 eV too high for each Sn atom, as our fit to measured intermetallics also finds, with a wide scatter. That changes its energy above the hull only where elemental Sn is a competing phase."], "values": {"sites": {"Sn1": {"isomer_shift_mm_per_s": 2.18, "quadrupole_splitting_mm_per_s": 1.03, "Vzz_1e21_V_per_m2": -12.4, "asymmetry": 0.1, "Vzz_axis": "towards a neighbouring Ni"}, "Sn2": {"isomer_shift_mm_per_s": 2.14, "quadrupole_splitting_mm_per_s": 1.03, "Vzz_1e21_V_per_m2": -10.8, "asymmetry": 0.97, "Vzz_axis": "along b"}}, "mean_isomer_shift_mm_per_s": 2.16}, "structure": {"cell": {"a": 12.363, "b": 4.137, "c": 5.373, "beta": 105.42}, "sites": [["Ni", "2a", 0, 0, 0], ["Cu", "4i", 0.2154, 0, 0.3483], ["Sn", "4i", 0.1711, 0, 0.8229], ["Sn", "4i", 0.4384, 0, 0.6994]], "relaxed_in": "r²SCAN", "starting_structure": "a calculated one from the Alexandria database"}, "ground_state": {"method": "r²SCAN", "program": "dft", "energy_above_hull_meV_per_atom": 52, "magnetic_order": "none"}, "notes_on_the_results": {"notes": ["By Löwdin's projections, Sn1's valence shell holds 1.57 s and 2.74 p electrons, of which the p orbital along the axis of Vzz holds 1.02 electrons, and the two across it 0.86 each on average; Sn2's valence shell holds 1.55 s and 2.74 p electrons, of which the p orbital along the axis of Vzz holds 1.02 electrons, and the two across it 0.86 each on average. These counts move charge from anions to cations, so they compare only between sites with like neighbours, and to about 0.03 electron. In our tests an imbalance of under 0.2 electron followed the gradient poorly. In a few test crystals an s electron was worth about +3.6 mm/s of shift, and a p electron −0.4."]}, "run_times": {"this_property": ["r²SCAN single point with electric field gradients, 2 runs (7 atoms): 24 s (1,500 k-points) and 50 s (3,120 k-points) on 16 vCPUs (AMD EPYC).", "r²SCAN single point (7 atoms, 720 k-points): 18 s on 16 vCPUs (AMD EPYC).", "Together these used 25 vCPU-minutes."]}}